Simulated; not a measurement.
{"material": "amorphous In₆₅Zn₃₅ oxide", "nominal_atomic_percent": {"In": 27.96, "O": 56.99, "Zn": 15.05}, "how_its_cells_were_made": "The learned potential PET-MAD-S 1.6 cooled 6 melts of about 100 atoms (starting temperature 3100 to 3600 K) at 68 to 80 K/ps, with its pressure corrected to DFT's, to 45% of their starting temperature, and then to 300 K in a few ps. VASP, in r²SCAN+rVV10 without spin, then relaxed each glass's atoms and volume at 0 K. Springs kept the hot anions from pairing. So fast a quench leaves more disorder than a real glass has, and the composition may really crystallise or unmix.", "cell": "Number 2 of 6. One cell's values scatter about the glass's.", "atoms_in_the_cell": {"In": 28, "O": 57, "Zn": 15}, "structure": {"method": "A learned potential's quench, last relaxed in r²SCAN+rVV10 by our DFT code.", "cubic_cell_side_angstrom": 10.917, "positions_angstrom": {"In": [[10.09, 7.9, 1.52], [0.85, 7.29, 7.15], [6.03, 0.96, 5.26], [4.61, 4.37, 10.52], [9.07, 3.04, 5.6], [2.11, 1.48, 10.41], [0.94, 4.77, 10.71], [5.2, 10.2, 2.53], [7.53, 5.47, 0.34], [10.51, 10.19, 9.87], [9.32, 2.55, 0.11], [1.72, 1.63, 5.61], [7.46, 0.7, 8.32], [8.88, 5.43, 8.25], [6.8, 8.62, 6.08], [3.71, 9.42, 5.3], [4.19, 1.36, 7.92], [8.29, 10.57, 1.51], [0.19, 2.12, 2.75], [5.71, 1.34, 0.02], [3.35, 2.89, 2.3], [6.73, 2.93, 2.77], [2.21, 10.04, 1.8], [9.68, 10.64, 6.55], [10.85, 2.46, 8.2], [1.94, 7.83, 10.31], [5.99, 4.14, 7.64], [2.49, 4.59, 7.84]], "O": [[3.36, 6.25, 3.53], [5.5, 5.98, 0.7], [6.72, 4.29, 9.58], [2.07, 8.77, 6.33], [3.34, 10.24, 3.45], [0.27, 3.3, 6.3], [9.74, 1.07, 1.6], [1.97, 1.43, 1.6], [8.62, 6.45, 1.92], [10.87, 1.32, 9.97], [0.64, 0.59, 7.16], [7.6, 2.09, 4.48], [7.46, 10.59, 6.39], [9.05, 1.71, 7.26], [5.62, 0.06, 9.06], [0.67, 8.69, 8.73], [8.93, 9.19, 2.93], [6.05, 2.08, 7.17], [5.76, 9.85, 4.55], [4.37, 5.28, 8.55], [8.1, 3.74, 1.35], [4.17, 2.38, 9.8], [6.89, 7.68, 7.98], [0.7, 6.67, 0.76], [4.77, 7.81, 6.24], [10.05, 3.6, 3.88], [2.13, 3.17, 4.05], [3.12, 2.89, 6.79], [10.84, 3.71, 1.26], [9.86, 3.96, 9.41], [5.2, 3.03, 1.25], [3.76, 0.46, 6.04], [2.82, 0.14, 8.94], [7.68, 7.2, 4.8], [8.97, 10.01, 8.48], [1.64, 3.26, 9.27], [1.36, 9.91, 10.89], [6.26, 8.62, 1.69], [5.08, 4.9, 5.85], [7.84, 4.54, 6.59], [0.31, 0.69, 4.32], [1.52, 6.08, 9.04], [2.85, 4.4, 0.82], [4.04, 8.05, 9.63], [10.16, 8.89, 5.63], [0.04, 6.2, 3.73], [0.76, 8.77, 2.67], [7.77, 1.24, 10.35], [9.08, 9.17, 0.12], [3.05, 8.05, 1.26], [8.68, 6.6, 9.91], [4.86, 2.25, 3.86], [4.21, 10.8, 0.7], [10.04, 6.27, 6.77], [6.4, 4.96, 3.28], [2.02, 5.74, 6.15], [6.61, 0.75, 1.99]], "Zn": [[6.82, 5.45, 5.05], [4.85, 5.76, 2.54], [9.74, 4.93, 2.5], [0.8, 4.7, 4.83], [8.19, 8.35, 9.27], [1.8, 6.98, 2.61], [4.99, 7.2, 8.18], [4.2, 9.93, 9.84], [1.78, 10.03, 7.72], [3.74, 6.34, 5.41], [4.84, 7.8, 0.59], [7.47, 7.75, 2.93], [9.69, 7.06, 4.98], [10.64, 9.75, 3.95], [4.03, 3.45, 5.12]]}}, "density": {"method": "The volume that VASP's r²SCAN+rVV10 gave after the learned potential's quench.", "known_error": "It was 4% from the measured density (root mean square) in 45 oxide glasses and dense films.", "g_per_cm3": 6.52}, "thermal_conductivity": {"method": "Calculated by the harmonic theory of Allen and Feldman, in r²SCAN+rVV10 without spin, by our plane-wave PAW DFT code. That relaxed the cell's atoms again at its volume, to 0.003 eV/Å, and found its force constants by perturbation theory, at 500 eV and Γ. They were interpolated to 4×4×4 wavevectors, with the long-ranged forces of the Born charges. A mode's diffusivity sums its couplings to the others by the heat flux, and we gave that sum's delta function a Gaussian's standard deviation of 0.93 meV, which is four spacings of the lower half of the modes. The modes have Bose–Einstein statistics, and the structure is frozen at every temperature. Anharmonicity, the long free paths of sound waves, any electrons' heat and a film's interfaces are left out.", "known_error": "It usually reads low, and it failed its check on films. For about 55 bulk oxide glasses at room temperature, it gave a median 0.8 of the measured value, and 0.65 to 1.1 for eight in ten. About a quarter of those were measured as diffusivities, which we multiplied by our own heat capacities. For 19 oxide and nitride films the median was 0.8 too, but that range was 0.5 to 1.6, and it predicted the changes between one laboratory's films no better than assuming none. In–Zn and In–Ga–Zn oxides read 0.45 to 0.75, and no oxide of Hf or Zr could be checked. Other temperatures are nearly unchecked, and the cold values can be much lower still, as Si₃N₄'s was at 100 K.", "at_300_k_w_per_m_k": 0.822, "along_x_y_and_z_at_300_k_w_per_m_k": [0.815, 0.747, 0.903], "by_temperature_w_per_m_k": {"100 K": 0.485, "150 K": 0.625, "200 K": 0.717, "250 K": 0.78, "300 K": 0.822, "400 K": 0.872, "500 K": 0.898, "600 K": 0.914}}, "dielectric_response": {"method": "Perturbation theory in r²SCAN+rVV10 by our DFT code, on a shifted 2×2×2 mesh, with the ions' part from the harmonic modes at Γ. One soft mode can dominate that part in a cell.", "known_error": "These weren't themselves checked against measurements. In 356 oxide cells both constants were a median 2% above those of a method in VASP, whose static constant erred by about 25% against measured oxides. That one was 1.6 to 1.8 times too high for five of nine films with much La or Zr, and only 0.4 to 0.6 of the four highest measured constants, those of Nb₂O₅, SrTa₂O₆, LaLuO₃ and a bismuth borate.", "electronic_dielectric_constant": 4.53, "static_dielectric_constant": 24.8, "mean_born_charges_e": {"In": 3.22, "O": -2.14, "Zn": 2.13}}, "run_times": ["r²SCAN+rVV10 relaxation, perturbation theory with a field and Allen–Feldman sums in our DFT code (100 atoms): 761 s on 16 vCPUs (AMD EPYC)."]}